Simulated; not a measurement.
{"formula": "Ba3V4O13", "space_group": "C2/c", "property": "lattice thermal conductivity", "of": {"temperature_K": 300}, "method": {"name": "the phonons' Boltzmann equation with three-phonon, four-phonon and isotope scattering, and wave-like tunnelling between branches, on forces from r²SCAN", "program": "The DFT code, phono3py 4.13 and FourPhonon 1.3, with our own scripts for the force constants", "known_error": "In our tests near 300 K, some in PBEsol, crystals that were too anharmonic for this method or had imaginary modes came out at 0.3 to 4 times the measured value."}, "notes": ["An element's sites are numbered in the order in which the structure lists them.", "Wavevectors q are in the reciprocal axes of the conventional cell.", "The remaining notes are on the crystal's structure and ground state.", "In our tests on thirteen oxides of pentavalent V, the gap in r²SCAN was from 13% narrower than the measured one to 30% wider, and more often wider."], "caution": "Some of these results are doubtful; see the notes after them.", "values": {"conductivity_W_per_m_K": null}, "structure": {"cell": {"a": 15.966, "b": 8.878, "c": 10.243, "beta": 111.6}, "sites": [["Ba", "4e", 0, 0.1001, 0.25], ["Ba", "8f", 0.2028, 0.1713, 0.6899], ["V", "8f", 0.0904, 0.1929, -0.0018], ["V", "8f", 0.1108, 0.4769, 0.3646], ["O", "4e", 0, 0.4228, 0.25], ["O", "8f", 0.0198, 0.1585, 0.5459], ["O", "8f", 0.1107, 0.3933, -0.0063], ["O", "8f", 0.1297, 0.096, 0.8914], ["O", "8f", 0.1438, 0.1379, 0.166], ["O", "8f", 0.162, 0.3188, 0.4357], ["O", "8f", 0.1668, 0.4517, 0.7725]], "relaxed_in": "r²SCAN", "starting_structure": "a measured one from the Crystallography Open Database"}, "ground_state": {"method": "r²SCAN", "program": "dft", "energy_above_hull_meV_per_atom": 2, "magnetic_order": "none"}, "notes_on_the_results": {"notes": ["The conductivity isn't settled, since the calculation gives its phonons a mean width of 11.4% of their frequencies, which is too wide for the method, whose limit is 8%. That width may be the method's error, since the crystal has stiff bonds, with phonons up to 981 cm⁻¹, and where such bonds swing, as in a molecular ion, this method can overstate four-phonon scattering. Without four-phonon scattering, whose calculated rates are unsure once they are so high, the mean width would be 4.8%. The fitted force constants give no imaginary phonon.", "The solution itself came to 0.55 W/(m K), as a mean over directions. That and the figures below may be far off, and count as no values. In our tests, crystals that were too anharmonic mostly came out at 0.4 to 0.9 times their measured conductivities, but CuI at 4 times. The force constants were fitted to the forces in 70 randomly displaced supercells, with Born charges found by perturbation theory with r²SCAN.", "By direction, the solution came to 0.58 W/(m K) along a, 0.57 along b and 0.53 along c, and its principal values are 0.50, 0.57 and 0.59. The lowest lies 15° from the normal to a and b.", "The heat capacity is 1.85 MJ/(m³ K). In displacements as large as classical thermal motion's, the cubic forces are 15% of the harmonic ones. The strongest bonds set that figure, which says little of a loosely held atom. Over all the modes, most of which carry little heat, the phonons' widths are on average 11.4% of their frequencies, and would be 4.8% without four-phonon scattering. Four-phonon collisions make 48% of the scattering of those that carry the heat.", "Half of the heat is carried by phonons below 36 cm⁻¹, and nine tenths below 364, in a spectrum that reaches 981 and whose widest gap runs from 585 to 740. Half is carried by free paths of over 1.2 nm, in modes that hold 1.0% of the heat capacity. Half is carried by phonons that are faster than 1.4 km/s, and half by those that live longer than 0.99 ps. These medians follow whichever modes still carry the heat, so more scattering can raise them.", "By frequency, in steps of 100 cm⁻¹ from zero, the shares of the heat are 71, 11, 5, 6, 2, 0, 0, 0 and 4%, with 1% above 900. By branch, counted from the lowest at each wavevector, the first 6 carry 11, 27, 15, 1, 1 and 1%, and the other 114 together 44%.", "These are the 8 modes with the largest shares of the heat on this mesh of 150 wavevectors, each with its number of equivalent wavevectors, its frequency, speed and lifetime, and their joint share: branch 3 at q = (0, 1/5, 0), ×2, 30 cm⁻¹, 3.6 km/s, 3.5 ps, 5.0%; branch 3 at q = (0, 0, 1/5), ×2, 26 cm⁻¹, 3.9 km/s, 3.5 ps, 4.8%; branch 2 at q = (0, 1/5, 0), ×2, 17 cm⁻¹, 2.1 km/s, 8.1 ps, 4.0%; branch 2 at q = (1/3, 0, 0), ×2, 14 cm⁻¹, 2.0 km/s, 9.9 ps, 3.8%; branch 2 at q = (1/3, 0, −1/5), ×2, 20 cm⁻¹, 2.3 km/s, 6.0 ps, 3.0%; branch 1 at q = (1/3, 0, −1/5), ×2, 17 cm⁻¹, 2.0 km/s, 7.1 ps, 2.8%; branch 2 at q = (0, 0, 1/5), ×2, 12 cm⁻¹, 2.4 km/s, 4.3 ps, 2.3%; branch 3 at q = (1/3, 0, 0), ×2, 33 cm⁻¹, 3.8 km/s, 1.6 ps, 2.2%. The modes nearest Γ also stand for the longer waves that the mesh misses, so their shares, and those of the lowest frequencies, depend on the mesh. The four-phonon rates are sampled at random, so the lifetime and share of a mode that is scattered mostly that way can be far off.", "It would be 38% higher without four-phonon scattering, the same with one isotope of each element, and the same by relaxation times. Tunnelling between modes gives 73% of it, or 0.40 W/(m K), which is left out of the shares of the heat above. Our own correction for the longest sound waves, which phono3py's mesh samples poorly, gives 4% of the conductivity. In grains of 100 nm, whose walls scatter every phonon, it is 0.54 W/(m K), or 98% as much. Of the heat in those grains, tunnelling aside, half is carried below 42 cm⁻¹ and nine tenths below 370, and the lowest three branches carry 50%. With the bulk crystal's tunnelling, the conductivity within such a grain is 0.57 W/(m K) along a, 0.56 along b and 0.52 along c. Tunnelling isn't calculated again for the mean values without four-phonon scattering, with one isotope of each element and in grains, but is held at 0.40 W/(m K).", "By the fitted force constants, the lowest optical mode at Γ is 50 cm⁻¹, with 62% of its kinetic energy on O (22% on O3 and 17% on O1), 24% on V (13% on V2 and 11% on V1) and 14% on Ba (10% on Ba1); and the lowest mode of the waves that double the cell, at q = (0, 0, 1/2), is 21 cm⁻¹, with 41% of its kinetic energy on Ba (23% on Ba2 and 18% on Ba1), 34% on O (11% on O3) and 25% on V (16% on V2). Under 40 cm⁻¹ the fit can be off by tens of cm⁻¹, and can hide a weak instability.", "At 300 K its phonons are strongly damped. Heat then also shifts their frequencies, which is left out, and can change the value by a third or more. The widths and the four-phonon share may be too high, and the conductivity too low, since the crystal has stiff bonds, with phonons up to 981 cm⁻¹, and where such bonds swing, as in a molecular ion, this method can overstate four-phonon scattering.", "A separate calculation of its harmonic spectrum, by frozen waves, found no imaginary mode at its own wavevectors."]}, "run_times": {"this_property": ["Drawing of randomly displaced supercells: 5 s on 4 vCPUs (AMD EPYC).", "r²SCAN single point, 74 runs: from 13 s (120 atoms, 2 k-points) to 76 s (200 atoms, 4 k-points) on 16 vCPUs (AMD EPYC), summing to 40 min.", "r²SCAN DFPT permittivity and Born charges with their ground state (40 atoms, 18 k-points, further k-points of its own for the field's response): 32 s on 16 vCPUs (AMD EPYC).", "phono3py and FourPhonon, phonon Boltzmann transport with three-phonon scattering and randomly sampled four-phonon processes, after a fit of force constants to given forces (40 atoms, 150 three-phonon q-points): 19 min on 16 vCPUs (AMD EPYC).", "Together these used 16 vCPU-hours."]}}